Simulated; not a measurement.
{"property": "capture of carriers at a defect's level", "host": "zinc-blende GaAs", "formula": "GaAs", "space_group": "F-43m", "defect": "As on a site of Ga next to O on a site of As", "symbol": "As_Ga–O_As", "level": "(0/-1)", "series": ["Capture at the levels of As_Ga–O_As in zinc-blende GaAs", "Capture at the (0/-1) level of As_Ga in zinc-blende GaAs, alone and with a neighbouring defect", "Capture at the (0/-1) level of O_As in zinc-blende GaAs, alone and with a neighbouring defect"], "method": "Every value is calculated by DFT, and not measured, in our plane-wave PAW DFT code. Each is under its method's name: the screened hybrid HSE06; DD-r²SCAN, which is r²SCAN with a share of 1/ε∞ = 0.086 of unscreened exact exchange; the middle-range hybrid HISS; or plain r²SCAN, whose gap is too narrow. The cell has 216 sites, on r²SCAN's lattice, with one mean-value k-point and smooth cutoffs centred on 510 eV (HSE06 and HISS) and 540 eV (DD-r²SCAN and r²SCAN). The defect's runs and the band edges take large frozen cores for As. Each charge's start came from a search of many sites, shapes and spins in r²SCAN and HSE06, on an earlier build. HSE06 relaxed those starts. To find two states that a downhill path joins, one charge's structure is then given the other charge and relaxed. Each method relaxed both states at those spins, and followed each along the line through the minima, with closed shells kept unpolarised. Lower electronic states were searched for at both minima's structures, and not at the other points. The points take a looser SCF tolerance than the default, which moved a test's energy by under 0.2 meV. Where the carrier leaves its orbital on the defect, the difference of the two curves is extended as a straight line. Levels have Kumagai and Oba's correction (Phys. Rev. B 89, 195205), and count from that method's own band edges. The ions beyond the cell are added, as a second vibration that a point charge displaces, to the relaxation energies, Huang–Rhys factors, light, barriers and cross-sections. Cross-sections follow Alkauskas, Yan and Van de Walle (Phys. Rev. B 90, 075202), on each method's anharmonic curves. All take HSE06's electron–phonon coupling with the bands within 26 meV of the edge, uncorrected for the cell's charge, and a point charge's Sommerfeld factor at HSE06's harmonic mean mass. That analysis is by our own code. There is no spin–orbit coupling, dispersion term, vibrational entropy or narrowing of the gap by vibrations.", "lab_check": {"result": "This kind missed most of the marks that were set before it was compared with measurements. Only its levels passed. The figures are HSE06's, mostly for Si, Ge and GaN, and no gate oxide or silicon nitride was checked.", "levels": "Passed in HSE06 and DD-r²SCAN, and missed in the other two. 55 of 57 were found, and missed by 0.13 eV on average (10% of the gap), and by up to 0.67. DD-r²SCAN's missed by 0.13, HISS's by 0.18 and r²SCAN's by 0.28. Differences within a host missed by 0.14 eV, which is 90% of their mean size, though those over 0.2 eV had the right sign in 93% of pairs. The only three in oxides (Ga₂O₃ and ZnO) were all about 0.4 eV too shallow (34 to 71% of their depth). HSE06's gaps of GaN and AlN are 8% too narrow, and the other hybrids' 5 to 16% too wide. Oxides' gaps may be further off.", "relaxation_energies": "Missed. 20 were too large by 0.17 eV on average (53% of the measured mean), as an offset and not a factor, and the other hybrids' were larger still. In GaN about 0.07 eV of that comes from how the measured ones are defined. Changes within a host were good to 28%, and those over 0.1 eV had the right sign in 96% of pairs. Ten phonon energies were 37% too low, largely as they leave out the ions beyond the cell.", "light": "Missed. All 16 energies were too low, by 0.45 eV on average (17%; DD-r²SCAN's missed by 12% and HISS's by 11%) and by up to 1.3 in ZnO, though changes over 0.2 eV within a host all had the right sign. Ten widths in GaN were within 11% on average, but their order was unreliable.", "cross_sections": "Missed badly. 30 of 44 got a value. The 16 that release under three times their relaxation energy were off by a median factor of 10, and by up to 10⁵. The other 14 were off by a median factor of about 6,000, and by up to 10¹⁰ or more, nearly all too low, as were all 7 at attractive centres.", "barriers": "Missed. The cross-sections' own had a value for only 11, which missed by 0.02 eV on average, or as much as their size. Of the 16 classical barriers on the curves, 8 were under 0.1 eV, and the rest were 0.12 to 2.3 eV. So a high barrier or a small cross-section here doesn't show that the real capture is slow."}, "known_error": "A random sample, of 69 levels of 25 defects, was repeated in HSE06 in a cell about twice as large, at one k-point. In gaps over 2 eV the levels moved by 0.3% of the gap on average, the relaxation energies by 1.5% of their mean and the barriers by 5% of theirs. In narrower gaps those were 1.3%, 7% and 27%, the last mostly in a few cases. Cross-sections typically moved under twofold, but at worst by over 10⁵ (in Ge). By the later, fuller set of those repeats, about one in nine distances between the minima, and one in seven Huang–Rhys factors, moved by 10% or more. Searching 26 crossings in all coordinates changed their barriers by about 20% of their mean, and lowered 5 by over 0.1 eV. In a small cell, VASP's HSE06 repeated 172 sums of the two relaxation energies to 0.3% of their mean in the wider gaps, and to 0.5% in the narrower. In one more it ended in another electronic state, and was 55% higher. A barrier that rests on an extended curve is rough. Searching 61 defects again, with three times the random moves, found a lower state at 7 of their 183 stable charges (4%).", "definitions": "Q is the mass-weighted distance along the straight line from the higher charge's minimum (x = 0) to the lower's (x = 1). A charge's relaxation energy is its energy at the other's structure above its own minimum. Its phonon energy is from the cell's curvature along Q about that minimum, and its Huang–Rhys factor counts the phonons in its relaxation. A barrier on the curves is the least classical energy at which the two states meet, with the carrier at its band's edge. Tunnelling or a crossing off the line can make a real activation energy far lower, and a repulsive centre's field adds to it. Marcus's is (released − λ)²/4λ, for the mean relaxation energy λ, where the two are within twofold. A capture is inverted if it releases more than the final charge's relaxation energy. Light's energies are vertical ones, between the level and that band's edge. They're given where they lie in the gap and both charges keep the carrier on the defect, and don't show that it glows. A width is at half height, for a Gaussian. It takes one vibration along the line for all those in the cell, and so is narrower than they would give wherever soft and stiff ones both take part. A cross-section is for direct capture by many phonons alone, into one final structure, and is the coefficient over √(3kT/m), with the density-of-states mass. It leaves out capture through excited or hydrogen-like states, other vibrations, Auger capture and light, so a real one can be far larger. The carrier is taken to be in its band, though many oxides trap holes by themselves. A host's atom between the sites, with an empty site beside it, has sometimes just swung aside by about 1 Å, with its bonds whole. A small v is a vacancy.", "notes_with_values_in_HSE06_unless_they_name_another_method": ["Some of these results are doubtful; see the notes after them."], "band_gap_eV": {"HSE06": 1.35, "DD-r²SCAN": 1.35, "HISS": 1.72, "r²SCAN": 0.96}, "level_above_valence_band_eV": {"HSE06": 1.14, "DD-r²SCAN": 1.12, "HISS": 1.28, "r²SCAN": 0.94}, "distance_between_the_minima_u½Å": {"HSE06": 11.9, "DD-r²SCAN": 11.97, "HISS": 12.73, "r²SCAN": 11.34}, "longest_move_of_an_atom_Å": {"HSE06": 0.74, "DD-r²SCAN": 0.75, "HISS": 0.81, "r²SCAN": 0.7}, "part_of_each_relaxation_energy_from_ions_beyond_the_cell_eV": 0.01, "states": [{"charge": 0, "net_spin_μB": 1, "structure_in_HSE06": "One As lies on a 4-fold site of Ga, with 3 As at 2.48 Å and 1 O at 3.12 Å. One O lies 0.74 Å from a 4-fold site of As, with 3 Ga at 1.97 Å. Those two atoms are 3.12 Å apart.", "relaxation_energy_eV": {"HSE06": 0.68, "DD-r²SCAN": 0.65, "HISS": 0.73, "r²SCAN": 0.62}, "phonon_energy_meV": {"HSE06": 13, "DD-r²SCAN": 14, "HISS": 15, "r²SCAN": 13}, "Huang_Rhys_factor": {"HSE06": 51.0, "DD-r²SCAN": 47.0, "HISS": 48.0, "r²SCAN": 47.0}}, {"charge": -1, "net_spin_μB": 0, "structure_in_HSE06": "One As lies 0.80 Å from a 4-fold site of Ga, with 3 As at 2.49 to 3.04 Å, 1 Ga at 2.67 Å and 1 O at 2.75 Å. One O lies 0.89 Å from a 4-fold site of As, with 2 Ga at 1.85 Å. Those two atoms are 2.75 Å apart.", "relaxation_is_a_rough_one_from_an_extended_curve_in": "HSE06, DD-r²SCAN, HISS and r²SCAN", "relaxation_energy_eV": {"HSE06": 0.94, "DD-r²SCAN": 0.92, "HISS": 1.2, "r²SCAN": 0.83}, "phonon_energy_meV": {"HSE06": 14, "DD-r²SCAN": 13, "HISS": 13, "r²SCAN": 13}, "Huang_Rhys_factor": {"HSE06": 69.0, "DD-r²SCAN": 69.0, "HISS": 89.0, "r²SCAN": 62.0}}], "electron_capture": {"reaction": "As_Ga–O_As(0) + e⁻ → As_Ga–O_As(-1)", "centre": "neutral", "energy_released_eV": {"HSE06": 0.22, "DD-r²SCAN": 0.23, "HISS": 0.44, "r²SCAN": 0.02}, "barrier_rests_on_an_extended_curve_in": "HSE06, DD-r²SCAN, HISS and r²SCAN", "barrier_on_the_curves_eV": {"HSE06": 0.22, "DD-r²SCAN": 0.21, "HISS": 0.21, "r²SCAN": 0.26}, "Marcus's_barrier_eV": {"HSE06": 0.11, "DD-r²SCAN": 0.1, "HISS": 0.07, "r²SCAN": 0.17}, "absorbed_light_that_frees_the_carrier_eV": {"HSE06": 0.9, "DD-r²SCAN": 0.88, "HISS": 1.17, "r²SCAN": 0.64}, "direct_multiphonon_cross_section_at_300_K_cm²": {"HSE06": 3.7e-18, "DD-r²SCAN": 6.1e-18, "HISS": 7.9e-18, "r²SCAN": 4.9e-19}, "its_range_among_the_hybrids_in_decades": 0.3, "in_HSE06": {"coupling_eV_per_u½Å": 0.012, "coupling_taken_at": "As_Ga–O_As(-1)", "Sommerfeld_factor_at_300_K": 1.0, "coefficient_at_300_K_cm³_per_s": 1.8e-10, "cross_section_cm²": {"150 K": 1.5e-21, "450 K": 4.3e-17}, "its_activation_energy_near_300_K_eV": 0.2}}, "hole_capture": {"reaction": "As_Ga–O_As(-1) + h⁺ → As_Ga–O_As(0)", "centre": "attractive", "energy_released_eV": {"HSE06": 1.14, "DD-r²SCAN": 1.12, "HISS": 1.28, "r²SCAN": 0.94}, "barrier_rests_on_an_extended_curve_in": "HSE06, DD-r²SCAN and r²SCAN", "barrier_on_the_curves_eV": {"HSE06": "0.4 to 0.6, by where the extension begins", "DD-r²SCAN": "0.4 to 0.7, by where the extension begins", "HISS": 0.87, "r²SCAN": 0.2}, "Marcus's_barrier_eV": {"HSE06": 0.03, "DD-r²SCAN": 0.03, "HISS": 0.03, "r²SCAN": 0.02}, "emitted_light_eV": {"HSE06": 0.45, "DD-r²SCAN": 0.46, "HISS": 0.56, "r²SCAN": 0.32}, "its_width_at_0_K_eV": {"HSE06": 0.12, "DD-r²SCAN": 0.12, "HISS": 0.12, "r²SCAN": 0.11}, "doubts_on_the_cross_section": "An attractive centre often captures much faster through its hydrogen-like states.", "direct_multiphonon_cross_section_at_300_K_cm²": {"HISS": 6.8e-22, "r²SCAN": 1.5e-16}, "in_HSE06": {"coupling_eV_per_u½Å": 0.019, "coupling_taken_at": "As_Ga–O_As(-1)", "Sommerfeld_factor_at_300_K": 4.5}}, "agreement_between_methods": {"the_level_lies": {"in the gap's upper half": "HSE06, DD-r²SCAN, HISS and r²SCAN"}, "the_lower_barrier_on_the_curves_is": {"the electron's": "HISS", "the hole's": "r²SCAN"}, "the_electron's_capture_is": {"not inverted": "HSE06, DD-r²SCAN, HISS and r²SCAN"}, "the_hole's_capture_is": {"inverted": "HSE06, DD-r²SCAN, HISS and r²SCAN"}, "range_of_λ_among_the_hybrids_as_percent_of_its_mean": 20}, "atoms_in_HSE06": {"orbital_that_takes_the_carrier": "By Löwdin's projections at x = 0.57 and one k-point, which can make like atoms differ, it has 17% on As1 (mostly p), 17% on As3 (mostly p) and 16% on Ga3 (mostly p), and 14% on the half of the atoms that is furthest from the defect.", "bonds_and_near_distances_that_change_most_Å_from_0_to_-1": ["Ga3–As1 3.806 → 2.669", "Ga3–O1 1.972 → 2.662", "As3–As1 2.484 → 3.044", "Ga3–As5 2.459 → 2.686", "Ga2–O1 1.972 → 1.851", "Ga1–O1 1.972 → 1.851"], "columns": "atom | place at x = 0, in Å from the defect's middle | move to x = 1, in Å | moments at x = 0 and 1, in μB | Bader charges likewise", "nearest_atoms": ["As1 | 0.90 -0.90 0.90 | 0.08 0.52 -0.52 | 0.07 0.00 | 0.10 0.08", "O1 | -0.90 0.90 -0.90 | -0.41 -0.21 0.21 | 0.03 0.00 | -1.32 -1.31", "Ga1 | -1.78 -0.62 -1.78 | -0.23 -0.06 0.08 | 0.06 0.00 | 1.06 1.15", "Ga2 | -1.78 1.78 0.62 | -0.23 -0.08 0.06 | 0.06 0.00 | 1.06 1.15", "Ga3 | 0.62 1.78 -1.78 | 0.47 -0.28 0.28 | 0.06 0.00 | 1.06 0.79", "As2 | 2.40 0.40 2.40 | 0.01 0.10 -0.17 | 0.03 0.00 | -0.61 -0.63", "As3 | -0.40 -2.40 2.40 | 0.04 0.08 -0.08 | 0.03 0.00 | -0.61 -0.70", "As4 | 2.40 -2.40 -0.40 | 0.01 0.17 -0.10 | 0.03 0.00 | -0.61 -0.63", "As5 | -0.52 3.33 -3.32 | 0.15 -0.23 0.23 | 0.01 0.00 | -0.82 -0.76"]}, "curves_in_HSE06": {"columns": "x | Q in u½Å | the cell's energy in eV above its own minimum, of As_Ga–O_As(0) | of As_Ga–O_As(-1). Brackets mark a point that the curve leaves out, as one charge's electrons are changing their state there or before it, and a dash one that wasn't obtained.", "points": ["-0.69 | -8.19 | 2.621 | (2.969)", "-0.53 | -6.31 | 1.423 | (1.796)", "-0.37 | -4.39 | 0.619 | (1.012)", "-0.26 | -3.12 | 0.286 | (0.688)", "0.00 | 0.00 | 0.000 | (0.403)", "0.14 | 1.70 | 0.049 | (0.430)", "0.29 | 3.40 | 0.135 | (0.469)", "0.43 | 5.10 | 0.205 | (0.436)", "0.57 | 6.80 | 0.278 | 0.322", "0.71 | 8.50 | 0.372 | 0.176", "0.86 | 10.20 | 0.497 | 0.052", "1.00 | 11.90 | 0.668 | 0.000", "1.24 | 14.79 | 1.189 | 0.235", "1.37 | 16.34 | (1.703) | 0.646", "1.51 | 18.02 | (2.570) | 1.460", "1.64 | 19.54 | – | 2.674"]}, "host_crystal": {"primitive_cell_Å": ["2.8340 -2.8341 0.0000", "-2.8340 0.0000 -2.8340", "2.8340 2.8341 0.0000"], "supercell_matrix": [[3, 6, 3], [3, 0, 3], [3, 0, -3]], "nearest_image_Å": 17, "means_over_directions_in_r²SCAN": {"optical_permittivity": 11.67, "static_permittivity": 13.6, "mean_longitudinal_optical_phonon_meV": 36}, "masses_of_one_band_and_valley_in_HSE06": {"electron": {"density_of_states": 0.061, "harmonic_mean": 0.061}, "hole": {"density_of_states": 0.58, "harmonic_mean": 0.13}}}, "notes_on_the_results": {"notes_with_values_in_HSE06_unless_they_name_another_method": ["As_Ga–O_As(0) is never the lowest charge (a negative U), by at least 0.09 eV: +1 and -1 are equal at 1.22 eV from the valence band's edge.", "In HSE06, DD-r²SCAN, HISS and r²SCAN the curves leave out one or more points at or between the minima, from where the energy or slope breaks from their trend, so barriers beyond that are less sure.", "In HSE06, DD-r²SCAN, HISS and r²SCAN an atom moves by over 0.6 Å, so one straight vibration describes the change only roughly.", "In this host bonds that should be equal can come out slightly unequal. "]}, "run_times": ["HSE06 relaxation and search for lower electronic states in our DFT code, 3 runs (216 atoms): 52 to 75 s each on one H100.", "HSE06 in our DFT code: both charges' relaxations, the points of both curves, and the searches for lower electronic states (216 atoms): 605 s on one H100.", "HSE06 relaxation of the perfect supercell, and band edges in the primitive cell, in our DFT code (216 atoms): 16 s on one H100.", "HSE06 electron–phonon couplings with the band edges in our DFT code (216 atoms): 231 s on one H100.", "DD-r²SCAN in our DFT code: both charges' relaxations, the points of both curves, and the searches for lower electronic states (216 atoms): 620 s on one H100.", "DD-r²SCAN relaxation of the perfect supercell, and band edges in the primitive cell, in our DFT code (216 atoms): 33 s on one H100.", "HISS in our DFT code: both charges' relaxations, the points of both curves, and the searches for lower electronic states (216 atoms): 675 s on one H100.", "HISS relaxation of the perfect supercell, and band edges in the primitive cell, in our DFT code (216 atoms): 32 s on one H100.", "r²SCAN in our DFT code: both charges' relaxations, the points of both curves, and the searches for lower electronic states (216 atoms): 3,343 s on 32 vCPUs (Intel Xeon 6975P-C).", "r²SCAN relaxation of the perfect supercell, and band edges in the primitive cell, in our DFT code (216 atoms): 182 s on 32 vCPUs (Intel Xeon)."]}